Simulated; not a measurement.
{"material": "C2/m NbAs₂(10-1) on P6/mmm LaGa₂(10-12)", "family": "joints between two conductors", "design": {"substrate": "LaGa2", "film": "NbAs2", "fit": 1}, "method": "One abrupt interface between two stoichiometric slabs in vacuum, at 0 K, with the film strained to the substrate. Indices are on the axes of each space group's standard setting. Each crystal was relaxed beforehand in r²SCAN+rVV10 in VASP. The learned potential PET-MAD ranked its faces and endings, and with D3 chose the arrangement, and but for magnetic metals and some other magnets set the film's thinning and inner displacements and each slab's far face, which DFT holds as they are. r²SCAN+rVV10 in our DFT code (PAW, 480 eV, dipole correction) relaxed up to 6 Å on each side of the interface, and the same atoms of each slab alone, for up to three pairs of endings. The values are those of the pair with the highest work of separation less the cost of its two cuts, which is the potential's less what the bare slabs gain in DFT.", "check_against_measurements": {"summary": "The works were compared with published values for 30 pairs. The 6 pairs of solid elements, whose values rest on estimated surface energies, were 0.27 J/m² off (root mean square), but the 24 of a metal on a carbide, nitride or boride, mostly measured as liquid drops and then raised by 28% (the median by which the solid metals' calculated surface energies exceed their liquids' measured surface tensions), were 1.3 J/m² too high on average, and their differences hardly beat predicting none (1.15 against 1.26 J/m²). The work functions of 41 faces, nearly all of elements, were 0.31 eV off, and 0.11 eV too low on average. Works between other compounds, and the distance, are unchecked. About a fifth of the library was added after this comparison: most of its magnets, ordered alloys and semimetals, every crystal of over 24 atoms, and those with Pr, Nd or a noble gas.", "properties": {"work of separation": {"bar": "missed, with an error in a change of 1.18 J/m², against a bar of 0.45 and 1.44 for predicting no change", "least_change_taken_as_resolved": "1.45 J/m²"}, "contact potential": {"bar": "missed, with an error in a change of 0.41 eV, against a bar of 0.30 and 0.82 for predicting no change", "least_change_taken_as_resolved": "0.45 eV"}}}, "warnings": ["Nothing tests how far the two crystals would react in time, or whether this interface could be grown. Other faces, endings or oxygen contents can give very different values."], "caution": "Some of these results are doubtful; see the notes after them.", "substrate": {"formula": "LaGa2", "space_group": "P6/mmm", "lattice_lengths_A": [4.283, 4.283, 4.457], "face": "(10-12)", "cells_in_the_ending": 1, "outer_planes_before_relaxing": "La, Ga at 0.6 Å, Ga at 1.3 Å, La at 1.9 Å", "on_the_relaxed_bare_face": "each element's outermost atom lies at a depth of 0.0 Å for La and 0.6 Å for Ga", "bare_work_function_eV": 2.62}, "film": {"formula": "NbAs2", "space_group": "C2/m", "lattice_lengths_A": [9.362, 3.405, 7.82], "face": "(10-1)", "cells_in_the_ending": 1, "outer_planes_before_relaxing": "As, As at 0.6 Å, Nb at 1.2 Å, Nb at 1.7 Å", "on_the_relaxed_bare_face": "each element's outermost atom lies at a depth of 0.0 Å for As and 1.2 Å for Nb", "note": "The lattice lengths are the unstrained crystal's, and the bare levels the strained film's.", "bare_work_function_eV": 5.15}, "fit": "5 cells of NbAs₂(10-1) on 4 of LaGa₂(10-12), with [101] along [10-1-1], in 148.3 Å² and 204 atoms; the film is strained by +0.7% and −1.2% in the plane and +0.3% along its normal", "values": {"work_of_separation_J_per_m2": 2.36, "shortest_distance_across_A": 2.54, "contact_potential_eV": 2.53}, "standard_errors": {"contact_potential_eV": 0.09}, "definitions": {"work_of_separation_J_per_m2": "The energy to part the interface into two relaxed slabs, with the film still strained.", "shortest_distance_across_A": "The shortest distance between an atom of the substrate and one of the film.", "contact_potential_eV": "The film's work function less the substrate's, on the bare faces that join.", "standard_errors": "Rough allowances for tied endings, a field in a slab, charge in r²SCAN's bands or a semimetal's gap on the k-mesh. They aren't statistical, and leave out the method's own error."}, "search": ["the learned potential PET-MAD, with D3's dispersion, relaxed 32 placings of 2 pairs of endings, and has a work of separation of 2.68 J/m² for this one", "LaGa₂ ends, before relaxing and in one cell of its face, in La, Ga at 0.6 Å, Ga at 1.3 Å, La at 1.9 Å", "NbAs₂ ends, before relaxing and in one cell of its face, in As, As at 0.6 Å, Nb at 1.2 Å, Nb at 1.7 Å"], "other_endings": ["in the same DFT with LaGa₂ ending in Ga, Ga at 0.6 Å, La at 1.3 Å, Ga at 1.9 Å, which ranks 0.68 J/m² behind: contact potential +1.10 eV and work of separation 1.70 J/m², with a bare work function of 4.06 eV for LaGa₂ and As–Ga nearest across (its joined cell's furthest atom, of Ga, moved 0.68 Å)"], "bonding": "shortest distance across 2.54 Å (As–Ga, the film's atom first); contacts within 1.17 times their covalent radii and 0.7 Å of both atoms' shortest: As–Ga 3.4 per nm² at 2.54–2.70 Å, Nb–Ga 2.0 per nm² at 2.83–2.91 Å, As–La 15.5 per nm² at 2.89–3.58 Å, Nb–La 2.0 per nm² at 3.24–3.29 Å", "structure": {"cell_A": [[0.0, 8.654, 0.0], [-17.133, 0.0, 0.0], [0.0, 0.0, 40.32]], "symbols": "Ga Ga La Ga Ga La Ga Ga La Ga Ga La Ga Ga La Ga Ga La Ga Ga La Ga Ga La Ga Ga La Ga Ga La Ga Ga La Ga Ga La Ga Ga La Ga Ga La Ga Ga La Ga Ga La Ga Ga La Ga Ga La Ga Ga La Ga Ga La Ga Ga La Ga Ga La Ga Ga La Ga Ga La Ga Ga La Ga Ga La Ga Ga La Ga Ga La As As Nb Nb As As As As Nb Nb As As As As Nb Nb As As As As Nb Nb As As As As Nb Nb As As As As Nb Nb As As As As Nb Nb As As As As Nb Nb As As As As Nb Nb As As As As Nb Nb As As As As Nb Nb As As As As Nb Nb As As As As Nb Nb As As As As Nb Nb As As As As Nb Nb As As As As Nb Nb As As As As Nb Nb As As As As Nb Nb As As As As Nb Nb As As As As Nb Nb As As", "substrate_atoms": 84, "positions_from_the_learned_potential_A": [[-10.71, 8.52, 6.87], [-12.85, 1.04, 7.41], [-8.57, 6.6, 7.58], [-8.57, 3.38, 8.42], [-10.71, 4.51, 9.01], [-10.71, 1.42, 9.62], [-10.71, 6.85, 9.9], [-12.85, 7.81, 10.76], [-8.56, 4.63, 11.46], [-8.57, 1.32, 12.04], [-10.71, 2.38, 12.67], [-10.71, 7.77, 13.31], [-10.72, 4.51, 13.97], [-12.85, 5.62, 14.58], [-8.57, 2.34, 15.24], [-8.59, 7.79, 15.7], [-10.69, 0.11, 16.63], [-10.75, 5.64, 17.17], [-10.61, 2.43, 17.69], [-12.85, 3.53, 18.31], [-12.9, 0.15, 18.87], [-6.43, 8.52, 6.87], [-8.57, 1.04, 7.41], [-4.29, 6.6, 7.58], [-4.29, 3.38, 8.42], [-6.43, 4.51, 9.01], [-6.42, 1.42, 9.62], [-6.43, 6.85, 9.9], [-8.57, 7.81, 10.76], [-4.28, 4.63, 11.46], [-4.28, 1.32, 12.04], [-6.42, 2.38, 12.67], [-6.42, 7.77, 13.31], [-6.44, 4.54, 13.87], [-8.59, 5.57, 14.6], [-4.28, 2.29, 15.19], [-4.28, 7.66, 15.77], [-6.41, 0.08, 16.35], [-6.42, 5.54, 17.04], [-6.36, 2.25, 17.49], [-8.39, 3.57, 18.21], [-8.4, 0.11, 18.92], [-2.15, 8.52, 6.87], [-4.29, 1.04, 7.41], [-0.0, 6.6, 7.58], [-0.0, 3.38, 8.42], [-2.15, 4.51, 9.01], [-2.14, 1.42, 9.62], [-2.14, 6.85, 9.9], [-4.29, 7.81, 10.76], [-17.13, 4.63, 11.46], [-0.0, 1.32, 12.04], [-2.14, 2.38, 12.67], [-2.14, 7.77, 13.31], [-2.13, 4.53, 13.88], [-4.28, 5.52, 14.57], [-17.13, 2.33, 15.23], [-17.12, 7.76, 15.71], [-2.16, 0.07, 16.35], [-2.12, 5.53, 17.04], [-2.18, 2.24, 17.5], [-4.27, 3.49, 18.16], [-4.27, 0.13, 18.95], [-14.99, 8.52, 6.87], [-0.0, 1.04, 7.41], [-12.85, 6.6, 7.58], [-12.85, 3.38, 8.42], [-14.99, 4.51, 9.01], [-14.99, 1.42, 9.62], [-14.99, 6.85, 9.9], [-0.0, 7.81, 10.76], [-12.85, 4.63, 11.46], [-12.85, 1.32, 12.04], [-14.99, 2.38, 12.67], [-14.99, 7.77, 13.31], [-14.98, 4.5, 13.98], [-17.11, 5.58, 14.55], [-12.84, 2.38, 15.26], [-12.85, 7.89, 15.66], [-15.02, 0.11, 16.57], [-14.93, 5.61, 17.15], [-15.08, 2.41, 17.64], [-0.15, 3.55, 18.21], [-0.14, 0.1, 18.93], [-11.08, 5.34, 33.45], [-14.51, 0.31, 32.99], [-12.8, 7.11, 32.31], [-12.8, 4.15, 31.78], [-11.08, 2.13, 31.41], [-14.51, 5.84, 30.59], [-12.8, 8.28, 29.92], [-12.8, 3.31, 29.27], [-14.51, 1.35, 28.77], [-11.08, 7.04, 28.19], [-12.8, 5.08, 27.65], [-12.8, 0.11, 27.01], [-11.08, 2.52, 26.29], [-14.51, 6.2, 25.65], [-12.8, 4.24, 25.11], [-12.8, 1.3, 24.54], [-11.07, 7.98, 24.04], [-14.51, 3.04, 23.37], [-12.8, 5.45, 22.72], [-12.8, 0.43, 22.01], [-14.52, 7.14, 21.55], [-11.09, 4.31, 20.95], [-12.79, 2.45, 20.59], [-12.8, 5.99, 19.69], [-14.51, 5.34, 33.45], [-0.8, 0.31, 32.99], [-16.23, 7.11, 32.31], [-16.22, 4.15, 31.78], [-14.51, 2.13, 31.41], [-0.81, 5.84, 30.59], [-16.22, 8.28, 29.92], [-16.22, 3.31, 29.27], [-0.81, 1.35, 28.77], [-14.51, 7.04, 28.19], [-16.22, 5.08, 27.65], [-16.22, 0.11, 27.01], [-14.51, 2.52, 26.29], [-0.8, 6.2, 25.65], [-16.22, 4.24, 25.11], [-16.22, 1.31, 24.51], [-14.52, 7.98, 24.04], [-0.8, 3.01, 23.32], [-16.23, 5.4, 22.7], [-16.22, 0.43, 21.93], [-0.8, 7.08, 21.62], [-14.51, 4.31, 20.94], [-16.05, 2.38, 20.2], [-16.26, 6.04, 19.77], [-0.8, 5.34, 33.45], [-4.23, 0.31, 32.99], [-2.52, 7.11, 32.31], [-2.52, 4.15, 31.78], [-0.8, 2.13, 31.41], [-4.23, 5.84, 30.59], [-2.52, 8.28, 29.92], [-2.52, 3.31, 29.27], [-4.23, 1.35, 28.77], [-0.8, 7.04, 28.19], [-2.52, 5.08, 27.65], [-2.52, 0.11, 27.01], [-0.8, 2.52, 26.29], [-4.23, 6.2, 25.65], [-2.52, 4.24, 25.11], [-2.52, 1.32, 24.51], [-0.81, 8.0, 24.06], [-4.23, 3.01, 23.3], [-2.52, 5.35, 22.69], [-2.52, 0.42, 21.9], [-4.23, 7.06, 21.65], [-0.81, 4.23, 20.86], [-2.46, 2.29, 20.14], [-2.53, 6.18, 19.84], [-4.23, 5.34, 33.45], [-7.66, 0.31, 32.99], [-5.95, 7.11, 32.31], [-5.94, 4.15, 31.78], [-4.23, 2.13, 31.41], [-7.66, 5.84, 30.59], [-5.95, 8.28, 29.92], [-5.95, 3.31, 29.27], [-7.66, 1.35, 28.77], [-4.23, 7.04, 28.19], [-5.94, 5.08, 27.65], [-5.94, 0.11, 27.01], [-4.23, 2.52, 26.29], [-7.66, 6.2, 25.65], [-5.94, 4.24, 25.11], [-5.94, 1.32, 24.51], [-4.23, 8.01, 24.07], [-7.66, 3.02, 23.32], [-5.94, 5.35, 22.69], [-5.95, 0.42, 21.9], [-7.66, 7.08, 21.62], [-4.23, 4.23, 20.83], [-6.01, 2.3, 20.13], [-5.94, 6.17, 19.84], [-7.66, 5.34, 33.45], [-11.08, 0.31, 32.99], [-9.38, 7.11, 32.31], [-9.37, 4.15, 31.78], [-7.66, 2.13, 31.41], [-11.09, 5.84, 30.59], [-9.37, 8.28, 29.92], [-9.37, 3.31, 29.27], [-11.09, 1.35, 28.77], [-7.66, 7.04, 28.19], [-9.37, 5.08, 27.65], [-9.37, 0.11, 27.01], [-7.66, 2.52, 26.29], [-11.08, 6.2, 25.65], [-9.37, 4.24, 25.11], [-9.37, 1.3, 24.52], [-7.64, 8.0, 24.06], [-11.08, 3.04, 23.38], [-9.36, 5.4, 22.7], [-9.38, 0.44, 21.94], [-11.08, 7.15, 21.55], [-7.65, 4.24, 20.86], [-9.53, 2.4, 20.23], [-9.34, 6.03, 19.77]], "relaxed_positions_A": [[-10.71, 8.52, 6.87], [-12.85, 1.04, 7.41], [-8.57, 6.6, 7.58], [-8.57, 3.38, 8.42], [-10.71, 4.51, 9.01], [-10.71, 1.42, 9.62], [-10.71, 6.85, 9.9], [-12.85, 7.81, 10.76], [-8.56, 4.63, 11.46], [-8.57, 1.32, 12.04], [-10.71, 2.38, 12.67], [-10.71, 7.77, 13.31], [-10.71, 4.46, 14.05], [-12.84, 5.57, 14.62], [-8.58, 2.28, 15.26], [-8.56, 7.69, 15.8], [-10.67, 0.06, 16.6], [-10.74, 5.55, 17.26], [-10.63, 2.33, 17.67], [-12.86, 3.42, 18.3], [-12.87, 0.1, 18.94], [-6.43, 8.52, 6.87], [-8.57, 1.04, 7.41], [-4.29, 6.6, 7.58], [-4.29, 3.38, 8.42], [-6.43, 4.51, 9.01], [-6.42, 1.42, 9.62], [-6.43, 6.85, 9.9], [-8.57, 7.81, 10.76], [-4.28, 4.63, 11.46], [-4.28, 1.32, 12.04], [-6.42, 2.38, 12.67], [-6.42, 7.77, 13.31], [-6.44, 4.48, 13.96], [-8.58, 5.54, 14.62], [-4.28, 2.25, 15.22], [-4.28, 7.63, 15.81], [-6.4, 0.02, 16.43], [-6.4, 5.48, 17.12], [-6.38, 2.19, 17.53], [-8.41, 3.48, 18.24], [-8.38, 0.07, 19.01], [-2.15, 8.52, 6.87], [-4.29, 1.04, 7.41], [-0.0, 6.6, 7.58], [-0.0, 3.38, 8.42], [-2.15, 4.51, 9.01], [-2.14, 1.42, 9.62], [-2.14, 6.85, 9.9], [-4.29, 7.81, 10.76], [-17.13, 4.63, 11.46], [0.0, 1.32, 12.04], [-2.14, 2.38, 12.67], [-2.14, 7.77, 13.31], [-2.13, 4.48, 13.95], [-4.28, 5.48, 14.63], [-17.11, 2.28, 15.26], [-17.13, 7.68, 15.79], [-2.16, 0.02, 16.43], [-2.16, 5.47, 17.12], [-2.17, 2.19, 17.54], [-4.27, 3.43, 18.19], [-4.27, 0.1, 19.03], [-14.99, 8.52, 6.87], [-0.0, 1.04, 7.41], [-12.85, 6.6, 7.58], [-12.85, 3.38, 8.42], [-14.99, 4.51, 9.01], [-14.99, 1.42, 9.62], [-14.99, 6.85, 9.9], [-0.0, 7.81, 10.76], [-12.85, 4.63, 11.46], [-12.85, 1.32, 12.04], [-14.99, 2.38, 12.67], [-14.99, 7.77, 13.31], [-14.98, 4.46, 14.05], [-17.12, 5.53, 14.62], [-12.85, 2.3, 15.29], [-12.85, 7.75, 15.8], [-15.03, 0.05, 16.58], [-14.95, 5.55, 17.25], [-15.06, 2.31, 17.64], [-0.14, 3.47, 18.23], [-0.16, 0.07, 19.02], [-11.09, 5.3, 33.58], [-14.52, 0.27, 33.12], [-12.81, 7.06, 32.44], [-12.81, 4.11, 31.91], [-11.09, 2.08, 31.54], [-14.53, 5.8, 30.72], [-12.81, 8.24, 30.05], [-12.81, 3.26, 29.4], [-14.52, 1.3, 28.91], [-11.1, 7.0, 28.32], [-12.81, 5.04, 27.78], [-12.81, 0.07, 27.14], [-11.09, 2.47, 26.42], [-14.52, 6.16, 25.78], [-12.81, 4.2, 25.24], [-12.81, 1.26, 24.66], [-11.08, 7.96, 24.18], [-14.52, 3.03, 23.49], [-12.81, 5.43, 22.83], [-12.81, 0.42, 22.1], [-14.53, 7.12, 21.69], [-11.1, 4.28, 21.05], [-12.8, 2.44, 20.65], [-12.81, 5.96, 19.82], [-14.52, 5.3, 33.58], [-0.82, 0.27, 33.12], [-16.24, 7.06, 32.44], [-16.24, 4.11, 31.91], [-14.52, 2.08, 31.54], [-0.82, 5.8, 30.72], [-16.24, 8.24, 30.05], [-16.24, 3.26, 29.4], [-0.82, 1.3, 28.91], [-14.52, 7.0, 28.32], [-16.23, 5.04, 27.78], [-16.23, 0.07, 27.14], [-14.52, 2.47, 26.42], [-0.82, 6.16, 25.78], [-16.23, 4.2, 25.24], [-16.24, 1.27, 24.66], [-14.54, 7.96, 24.18], [-0.81, 3.01, 23.46], [-16.24, 5.36, 22.82], [-16.24, 0.41, 22.07], [-0.8, 7.06, 21.77], [-14.51, 4.28, 21.04], [-16.11, 2.38, 20.3], [-16.25, 6.05, 19.89], [-0.82, 5.3, 33.58], [-4.24, 0.27, 33.12], [-2.54, 7.06, 32.44], [-2.53, 4.11, 31.91], [-0.81, 2.08, 31.54], [-4.25, 5.8, 30.72], [-2.53, 8.24, 30.05], [-2.53, 3.26, 29.4], [-4.24, 1.3, 28.91], [-0.82, 7.0, 28.32], [-2.53, 5.04, 27.78], [-2.53, 0.07, 27.14], [-0.82, 2.47, 26.42], [-4.24, 6.16, 25.78], [-2.53, 4.2, 25.24], [-2.53, 1.27, 24.65], [-0.82, 7.98, 24.21], [-4.24, 3.01, 23.44], [-2.54, 5.31, 22.79], [-2.53, 0.41, 22.03], [-4.24, 7.05, 21.78], [-0.8, 4.23, 20.94], [-2.47, 2.29, 20.21], [-2.51, 6.22, 19.92], [-4.24, 5.3, 33.58], [-7.67, 0.27, 33.12], [-5.96, 7.06, 32.44], [-5.96, 4.11, 31.91], [-4.24, 2.08, 31.54], [-7.67, 5.8, 30.72], [-5.96, 8.24, 30.05], [-5.96, 3.26, 29.4], [-7.67, 1.3, 28.91], [-4.24, 7.0, 28.32], [-5.96, 5.04, 27.78], [-5.96, 0.07, 27.14], [-4.24, 2.47, 26.42], [-7.67, 6.16, 25.78], [-5.96, 4.2, 25.24], [-5.95, 1.27, 24.65], [-4.24, 7.98, 24.2], [-7.67, 3.01, 23.46], [-5.95, 5.32, 22.79], [-5.95, 0.42, 22.03], [-7.68, 7.07, 21.77], [-4.24, 4.24, 20.9], [-6.02, 2.3, 20.2], [-5.98, 6.22, 19.92], [-7.67, 5.3, 33.58], [-11.1, 0.27, 33.12], [-9.39, 7.06, 32.44], [-9.38, 4.11, 31.91], [-7.67, 2.08, 31.54], [-11.1, 5.8, 30.72], [-9.38, 8.24, 30.05], [-9.38, 3.26, 29.4], [-11.1, 1.3, 28.91], [-7.67, 7.0, 28.32], [-9.38, 5.04, 27.78], [-9.38, 0.07, 27.14], [-7.67, 2.47, 26.42], [-11.09, 6.16, 25.78], [-9.38, 4.2, 25.24], [-9.38, 1.27, 24.66], [-7.66, 7.98, 24.21], [-11.1, 3.03, 23.5], [-9.37, 5.36, 22.82], [-9.37, 0.41, 22.07], [-11.08, 7.12, 21.69], [-7.69, 4.23, 20.95], [-9.5, 2.39, 20.32], [-9.37, 6.03, 19.89]], "largest_force_eV_per_A": 0.023}, "notes_on_the_results": {"warnings": ["NbAs₂ has few states at its Fermi level, which its faces, strain or doping can therefore move, and it's calculated without spin–orbit coupling. On this k-mesh its slab shows a gap of 0.18 eV, within which that level is unsure, and the standard errors allow half of it."]}, "run_times": ["structure search with the learned potential PET-MAD and D3 (204 atoms): 291 s on 16 vCPUs (AMD EPYC).", "r²SCAN+rVV10 relaxation of a slab in our DFT code, 5 runs (84 to 204 atoms): 197 to 1,719 s each on 16 vCPUs (AMD EPYC).", "r²SCAN+rVV10 single point of a slab in our DFT code, 2 runs (204 atoms): 351 to 549 s each on 60 vCPUs (AMD EPYC, Intel Xeon).", "r²SCAN+rVV10 single point of a slab in our DFT code, 3 runs (84 to 120 atoms): 130 to 183 s each on 16 vCPUs (AMD EPYC)."]}